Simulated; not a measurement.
{"formula": "Ba2ZnHfTe5", "space_group": "Cmc2_1", "property": "Bader charges", "method": {"name": "r²SCAN+rVV10, with Bader's analysis of the density", "program": "our DFT code", "known_error": "In our tests on over 100 crystals, our DFT code's and VASP's mean charges of an element differed by 0.01 e in the median, and by about 0.3 e at most, in perchlorates, where our DFT code's match a calculation with all the electrons."}, "notes": ["Sites are numbered by element in the order of the structure's list, and are given only where an element's atoms differ by 0.05 e or more.", "A Bader charge is not an oxidation state: in a salt it's usually smaller, and in an alloy it also counts how the atoms share the space.", "Our own script averages the atoms' charges, and gives any maximum of the density on a bond between two like atoms of a non-metal or metalloid to those atoms.", "The values leave out spin–orbit coupling.", "The remaining notes are on the crystal's structure and ground state.", "The ground state's band edges weren't searched for again with spin–orbit coupling, so its gap with that may be too wide. The ground state's two gaps alone don't show whether spin–orbit coupling has inverted the bands.", "With spin–orbit coupling a gap in r²SCAN+rVV10 is usually too narrow, unless the bands are inverted, so it needn't be nearer the real one than the gap without."], "caution": "The crystal's structure or ground state is in some doubt; see the notes after the results.", "structure": {"cell": {"a": 4.392, "b": 19.973, "c": 13.856}, "sites": [["Ba", "4a", 0, 0.1148, 0], ["Ba", "4a", 0, 0.1264, 0.3775], ["Zn", "4a", 0, 0.439, 0.2494], ["Hf", "4a", 0, 0.206, 0.6738], ["Te", "4a", 0, 0.0601, 0.6423], ["Te", "4a", 0, 0.2882, 0.0351], ["Te", "4a", 0, 0.3036, 0.3179], ["Te", "4a", 0, 0.348, 0.6858], ["Te", "4a", 0, 0.4998, 0.4125]], "relaxed_in": "r²SCAN+rVV10", "starting_structure": "a calculated one from the Alexandria database"}, "values": {"mean_charges_e": {"Ba": 1.4, "Zn": 0.56, "Hf": 1.89, "Te": -1.05}, "charges_of_unlike_sites_e": {"Te1": -0.82, "Te2": -1.11, "Te3": -1.09, "Te4": -1.17, "Te5": -1.04}, "mean_basin_volumes_Å3": {"Ba": 28.1, "Zn": 16.9, "Hf": 15.6, "Te": 43.1}}, "ground_state": {"method": "r²SCAN+rVV10", "program": "our DFT code", "energy_above_hull_meV_per_atom": 29, "magnetic_order": "none"}, "notes_on_the_results": {"notes": ["The remaining notes are on the crystal's structure and ground state.", "In r²SCAN+rVV10, a gap as narrow as this crystal's is often half the real one, or less."]}, "run_times": {"this_property": ["Our DFT code, r²SCAN+rVV10 single point with Bader charges (18 atoms, 80 k-points): 43 s on 16 vCPUs (AMD EPYC)."]}}